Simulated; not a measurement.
{"formula": "CaAgScS3", "space_group": "P2_1/m", "property": "point defect", "of": {"defect": "Li on Ca's site"}, "method": {"name": "r²SCAN supercell at one k-point, searched from several starting structures in PBEsol, corrected for its size, and set against HSE06's band edges", "program": "VASP 6.6.1, with our DFT code for the band edges and the permittivity, and pydefect 0.10.1 for the correction", "known_error": "Twenty-four acceptors' levels were 0.26 eV from measured ones on average, and mostly too deep; formation energies were 0.5 eV off for Schottky and Frenkel pairs, nearly all in halides, and a like calculation of neutral oxygen vacancies was 0.8 eV off."}, "notes": ["Charges from +1 to −1 were calculated, in a supercell of 48 atoms whose images lie 10.0 Å apart. There, at one mean-value k-point, away from Γ, VASP relaxed nine defect structures with PBEsol, and then, with r²SCAN, the best at each charge that the defect held. A relaxation stops, often at its first step in the second functional, once it is predicted to gain under 4 meV more in the first or 8 meV in the second, and that gain is counted. One that runs out of steps may have up to 50 meV left. The size correction (after Kumagai and Oba) uses a static permittivity of 16 to 30 by axis.", "Only the nearest neighbours are listed, so longer bonds may be left out.", "The remaining notes are on the crystal's structure and ground state.", "r²SCAN puts Cu's and Ag's filled d levels too high, so such a compound's gap is typically 0.6 to 1.1 eV too narrow, and can close."], "caution": "Some of these results are doubtful; see the notes after them.", "values": {"host_band_gap_eV": 1.56, "stable_charges": [0, -1], "transition_levels": [{"charges": "0/-1", "above_valence_band_eV": 0.02, "below_conduction_band_eV": 1.54, "kind": "shallow acceptor"}], "formation_energy_with_fermi_level_at_valence_band_top_eV": {"0": 0.69, "-1": 0.71}, "formation_energy_with_fermi_level_in_mid_gap_eV": -0.07, "growth_for_these_energies": {"favours_the_defect": "most", "chemical_potentials_from_elements_at_0_K_eV": {"Li": -2.55, "Ca": -4.89}, "in_equilibrium_with": ["the phases into which the crystal would decompose, in its place", "solid CaS from the Materials Project", "solid AgScS₂ from the Materials Project", "solid AgS₂ (structure by analogy)", "solid Ag₂S from the Materials Project", "solid LiScS₂ from the Materials Project"]}}, "structure": {"cell": {"a": 7.275, "b": 3.821, "c": 9.247, "beta": 106.5}, "sites": [["Ag", "2e", 0.112, 0.25, 0.0909], ["Ca", "2e", 0.26, 0.25, 0.7899], ["Sc", "2e", 0.6886, 0.25, 0.6536], ["S", "2e", 0.0659, 0.25, 0.3445], ["S", "2e", 0.567, 0.25, 0.3654], ["S", "2e", 0.6905, 0.25, 0.9583]], "relaxed_in": "r²SCAN", "starting_structure": "a calculated one from the Open Quantum Materials Database"}, "ground_state": {"method": "r²SCAN", "program": "our DFT code", "energy_above_hull_meV_per_atom": 80, "magnetic_order": "none"}, "notes_on_the_results": {"notes": ["Aligned by the mean electrostatic potential, HSE06's valence-band top lies 0.38 eV below r²SCAN's, and its conduction-band bottom 0.25 eV above r²SCAN's, whose gap is 0.93 eV with the supercell's settings. Unless it is said below, a deep level stays put while those edges move, so its depth changes by that edge's shift.", "The level (0/−1) is shallow: no deeper state of its hole was found by a search that began in PBEsol, and a hydrogen-like model with a calculated band mass of 0.56 free-electron masses binds it by roughly 0.017 eV.", "At a charge of −1, it has 5 S at 2.50 to 2.69 Å, where Ca had 7 S at 2.89 to 3.08 Å and 1 Ag at 3.26 Å (of which 1 Ag is now 4.29 Å away and 3 S are now 4.23 to 4.29 Å away), and lies 1.4 Å off the site.", "These energies put the crystal 80 meV per atom above its competing phases of other formulas, so it is taken as level with them, which narrows the chemical potentials' range or fixes them.", "With the Fermi level at the valence-band top, the formation energy is 1.46 eV at a charge of +1. By these runs that charge is never stable, and in a larger cell the defect may not keep it.", "With the Fermi level less than 0.85 eV below the conduction-band bottom its energy is below zero, so it would form until it had pushed the Fermi level back. No growth is in equilibrium with so unstable a crystal. Its own atoms' chemical potentials are on average 0.08 eV higher than those that are used, and one element's may be many times that, which would shift the formation energies, but not the levels."]}, "run_times": {"this_property": ["Our DFT code, r²SCAN single point (12 atoms, 36 k-points): 8 s on 4 vCPUs (AMD EPYC).", "Our DFT code, HSE06 single point with band energies (12 atoms, 70 k-points, bands at 2 k-points): 2.1 min on 16 vCPUs (AMD EPYC).", "Our DFT code, r²SCAN single point with band energies (12 atoms, 80 k-points, bands at 4 k-points): 8 s on 4 vCPUs (AMD EPYC).", "Our DFT code, r²SCAN DFPT Γ-point phonons, permittivity and Born charges with their ground state (12 atoms, 96 k-points, further k-points of its own for the field's response): 1.7 min on 16 vCPUs (AMD EPYC).", "pydefect, finite-size charge corrections, 8 runs: 2 to 3 s each on 4 vCPUs (AMD EPYC), summing to 22 s.", "Its runs, timed or not, include those on the perfect crystal, and any on an element, but not those behind its hull of competing phases."]}}